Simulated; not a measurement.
{"formula": "PbBiO2Cl", "space_group": "Cmcm", "property": "an insulator's gap by self-consistent GW, with excitons in the screening", "method": {"name": "QSGW with the vertex, starting from the crystal as relaxed in r²SCAN", "program": "VASP 6.6.1; our DFT code", "as_run": ["QSGW with the vertex, by VASP on top of our DFT code's G₀W₀, on the structure that r²SCAN relaxed in our DFT code, without spin–orbit coupling or phonons. Starting from HSE06, the levels and orbitals are iterated in both G and the screening, first plainly and then with the attraction between electrons and holes in the screening."], "by_quantity": ["band gap, least direct gap: QSGW with the vertex"], "in_general": "Quasiparticle self-consistent GW, with a vertex that adds the attraction between electrons and holes to its screening, and so removes most of plain QSGW's excess. A like method missed measured gaps by 0.3 eV on average over 101 crystals (Großmann and colleagues, 2025). Spin–orbit coupling and phonons, which both narrow gaps, are left out. Our DFT code calculates the first step and VASP the further cycles. Our own scripts extrapolate the first step in plane waves and k-points, add the cycles' change, corrected for their coarse mesh, and interpolate onto denser bands.", "caveats": ["The vertex's step is from 8 k-points, with 38 filled bands and 32 empty ones. The numerical error is about ±0.21 eV, its largest part from the vertex's bands and cycles."]}, "notes": ["QSGW with the vertex, by VASP on top of our DFT code's G₀W₀, on the structure that r²SCAN relaxed in our DFT code, without spin–orbit coupling or phonons. Starting from HSE06, the levels and orbitals are iterated in both G and the screening, first plainly and then with the attraction between electrons and holes in the screening.", "The attraction between electrons and holes makes the electrons screen more strongly, and that is what narrows the gap."], "values": {"band_gap_by_QSGW_with_the_vertex_in_eV": 4.02, "least_direct_gap_by_QSGW_with_the_vertex_in_eV": 4.11}, "structure": {"cell": {"a": 5.649, "b": 12.501, "c": 5.592}, "sites": [["Pb", "4c", 0, 0.1064, 0.25], ["Bi", "4c", 0, 0.4118, 0.25], ["O", "8e", 0.2634, 0, 0], ["Cl", "4c", 0, 0.7549, 0.25]], "relaxed_in": "r²SCAN", "starting_structure": "a measured one from the Crystallography Open Database"}, "notes_on_the_results": {"notes": ["Band gap by QSGW with the vertex: 4.02 eV, indirect, from a point near k = (0.58, 0, 0.42) to Γ. The least direct gap is 4.11 eV, at Γ. Here k is in the reciprocal axes of the conventional cell.", "Between the two edge states HSE06 gives a gap of 3.09 eV, one step of GW from it gives 3.87, QSGW gives 4.34 and QSGW with the vertex gives 4.02.", "Spin–orbit coupling narrows r²SCAN's gap by 0.19 eV, which isn't included."], "on_the_method": {"uncertainty_of_the_calculation": {"band gap": "0.21 eV"}}}, "run_times": {"this_calculation": ["Our DFT code, G₀W₀@HSE06 quasiparticle energies with their ground state (10 atoms, 15 k-points, 496 bands, 100 eV screening cutoff): 32 s on 4 vCPUs (AMD EPYC).", "Our DFT code, G₀W₀@HSE06 quasiparticle energies with their ground state (10 atoms, 36 k-points, 496 bands, 100 eV screening cutoff): 32 s on 16 vCPUs (AMD EPYC).", "Our DFT code, G₀W₀@r²SCAN quasiparticle energies with their ground state, 3 runs (10 atoms, 4 k-points): from 7 s (496 bands, 100 eV screening cutoff) to 23 s (1,014 bands, 165 eV screening cutoff) on 4 vCPUs, summing to 42 s.", "Our DFT code, G₀W₀@r²SCAN quasiparticle energies with their ground state (10 atoms, 4 k-points, 1,944 bands, 260 eV screening cutoff): 27 s on 16 vCPUs (AMD EPYC).", "Our DFT code, r²SCAN single point with band energies, 2 runs (10 atoms, 48 k-points): 5 s (bands at 2 k-points) and 6 s (bands at 13 k-points) on 4 vCPUs (AMD EPYC).", "Our DFT code, r²SCAN+SOC single point with band energies (10 atoms, 48 k-points, with a search for the band edges over many further k-points): 24 s on 16 vCPUs (AMD EPYC)."]}}